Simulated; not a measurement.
{"formula": "La3Cu4Ag2", "space_group": "C2/m", "property": "plasma frequency and Fermi velocity", "method": {"name": "r²SCAN", "program": "The DFT code and BoltzTraP2 26.3.1", "known_error": "In our tests on 28 metals, its plasma frequencies missed the measured ones by 13% in the median and were mostly too high, most of all in the magnets Fe and FeSn, at 1.7 and 2.6 times the measured."}, "notes": ["BoltzTraP2 interpolated the bands from 2023 irreducible k-points. The sums over the Fermi surface are at 300 K, without spin–orbit coupling. The plasma frequency is Drude's, unscreened. All electrons are taken to have one mean free path λ, which isn't calculated. Correlations that make electrons heavier are left out."], "values": {"plasma_frequency_eV": 4.56, "rms_fermi_velocity_1e5_m_per_s": 5.42, "resistivity_times_mean_free_path_1e-16_ohm_m2": 13.4, "lowest_plasma_frequency_eV": 3.73, "highest_plasma_frequency_eV": 4.99, "resistivity_times_mean_free_path_along_best_axis_1e-16_ohm_m2": 11.2, "resistivity_times_mean_free_path_along_worst_axis_1e-16_ohm_m2": 19.4}, "structure": {"cell": {"a": 10.989, "b": 4.436, "c": 8.64, "beta": 109.17}, "sites": [["La", "2a", 0, 0, 0], ["La", "4i", 0.3398, 0, 0.326], ["Cu", "4i", 0.0577, 0, 0.4002], ["Cu", "4i", 0.272, 0, 0.9509], ["Ag", "4i", 0.3793, 0, 0.7179]], "relaxed_in": "r²SCAN", "starting_structure": "a calculated one from the Alexandria database"}, "ground_state": {"method": "r²SCAN", "program": "dft", "energy_above_hull_meV_per_atom": 22, "magnetic_order": "none"}, "notes_on_the_results": {"notes": ["The plasma frequency is 4.99 eV along b, 4.85 at 14° from [10−1] and 3.73 along [101], with a root mean square of 4.56. On their own k-mesh, these sums have 0.60 states per eV and atom at the Fermi level.", "The resistivity times λ is 11.2 × 10⁻¹⁶ Ω m² along b, 12.0 at 13° from [10−1] and 19.4 at 2° from [101], with a harmonic mean of 13.4."]}, "run_times": {"this_property": ["r²SCAN single point with band energies, 9 runs (9 atoms, 240 k-points): from 14 s (bands at 128 k-points) to 32 s (bands at 845 k-points) on 16 vCPUs (AMD EPYC), summing to 3.7 min.", "BoltzTraP2, band interpolation and Boltzmann transport, 4 runs (9 atoms, 7 bands): from 7 s (128 irreducible k-points) to 18 s (2,023 irreducible k-points) on 4 vCPUs (Intel Xeon), summing to 42 s.", "Together these used 62 vCPU-minutes."]}}